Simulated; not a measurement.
{"conductor": "Ta (bcc)", "boundary": "Σ41 (338)[1-10] symmetric tilt boundary", "disorientation_deg": 55.9, "series": ["The resistance of grain boundaries in Ta (bcc): symmetric tilt about [1-10]", "The resistance of the Σ41 (338)[1-10] symmetric tilt boundary in cubic conductors"], "method": "Landauer transmission at zero bias between two semi-infinite perfect crystals, from plane-wave PAW DFT in our DFT code, in r²SCAN, PBEsol, LAK (the meta-GGA of Lebeda, Aschebrock and Kümmel) and PBEsol+SOC (with spin–orbit coupling), all on one structure. The junction's potential comes from a slab of 150 atoms, with about 15 Å or more of each crystal, k-points that span 38 Å or more, a Gaussian smearing of 0.1 eV and no search for lower electronic states. Each crystal's potential comes from a bulk run of its own. The plane waves fade out smoothly around 330 eV in r²SCAN, 300 eV in PBEsol, 570 eV in LAK and 300 eV in PBEsol+SOC. The conductance per area, G, is averaged over the electrons' energies at 300 K, with the atoms at rest, and is summed over 179 inequivalent k-points in r²SCAN, which the program refined. With G₁ and G₂ the perfect crystals' ballistic conductances, the specific resistance is 1/G − (1/G₁ + 1/G₂)/2, a formula that takes the arriving electrons' directions to be randomised. 1 fΩ m² is 10⁻¹⁵ Ω m². In r²SCAN, PBEsol, LAK and PBEsol+SOC we left out the program's second self-consistent run, at 300 K and on refined k-points.", "structure_found_by": "The clean boundary is flat, ordered and at 0 K. 4,748 trials on interatomic potentials, ranked by the learned potential PET-MAD, proposed its forms. r²SCAN relaxed the best in a periodic bicrystal, whose boundaries are about 13 Å apart, and this is the lowest that ended soundly, or the simplest that ties with it. It was then set between two perfect crystals at r²SCAN's lattice, which were held at the offset of that bicrystal's grains, and r²SCAN relaxed the 25 Å between them again, in a slab with about 7 Å or more of each.", "tests": "On 15 ordered grain boundaries in 11 conductors, 25 Å of each crystal in the slab changed the resistance by at most 0.5%. Relaxing a region about 10 Å thicker around each of those boundaries changed its resistance by at most 2%. As a second code, SIESTA with TBtrans repeated 200 of our smaller ordered boundaries in PBEsol, on the same structures and by the same formula. Of those, 95 had a guest, and 183 were drawn at random. It gave no result on 2 more. Our DFT code's whole resistance differed from SIESTA's by a median 1.3%, and by at most 20%.", "lab_check": "This method missed its lab check. As a share of what measured polycrystals show for each boundary crossed, which is itself uncertain by up to twofold, the median resistance of clean coincidence boundaries was about 90% in Al, 20% in Cu and 20% in Ni. Against less certain measurements it was about 50% in Au and 80% in Mo. Aluminium's coherent twin resisted 9 times as much as in its one measurement, in each of two programs. Earlier studies by this method missed too, as real boundaries in bulk metals resisted more than the calculated ones.", "doubts": ["Some of these results are doubtful; see the notes after them."], "results": {"r²SCAN": {"specific_resistance_fOhm_m2": 0.763, "conductance_per_fOhm_m2": 0.7475, "perfect_crystal's_ballistic_conductance_per_fOhm_m2": 1.74, "percent_of_channels_reflected": 57.0, "program's_estimate_of_the_k_sum's_error_in_the_conductance_percent": 0.8}, "PBEsol": {"specific_resistance_fOhm_m2": 0.701, "conductance_per_fOhm_m2": 0.7936, "perfect_crystal's_ballistic_conductance_per_fOhm_m2": 1.79, "percent_of_channels_reflected": 55.7, "program's_estimate_of_the_k_sum's_error_in_the_conductance_percent": 0.7}, "LAK": {"specific_resistance_fOhm_m2": 0.852, "conductance_per_fOhm_m2": 0.6866, "perfect_crystal's_ballistic_conductance_per_fOhm_m2": 1.65, "percent_of_channels_reflected": 58.5, "program's_estimate_of_the_k_sum's_error_in_the_conductance_percent": 0.8}, "PBEsol+SOC": {"specific_resistance_fOhm_m2": 0.713, "conductance_per_fOhm_m2": 0.7842, "perfect_crystal's_ballistic_conductance_per_fOhm_m2": 1.78, "percent_of_channels_reflected": 55.9, "program's_estimate_of_the_k_sum's_error_in_the_conductance_percent": 0.9}}, "range_across_methods_as_percent_of_their_mean": 19.9, "resistivity_that_one_such_boundary_across_a_line_every_10_nm_would_add_uOhm_cm": {"r²SCAN": 7.63, "PBEsol": 7.01, "LAK": 8.52, "PBEsol+SOC": 7.13}, "copper_calculated_likewise": {"boundary": "Σ5 (210)[001] symmetric tilt boundary", "specific_resistance_fOhm_m2": {"r²SCAN": 0.142, "PBEsol": 0.14, "LAK": 0.146}, "this_boundary's_over_that": {"r²SCAN": 5.4, "PBEsol": 5.0, "LAK": 5.8}}, "the_boundary": {"about": "In r²SCAN, for the clean boundary in the periodic bicrystal. A bond joins atoms within 3.99 Å. An atom is disturbed if its neighbours lie, as a root mean square, over a tenth of the shortest bond from their places in either grain. The grains are distorted even in their middles, so the bicrystal's two boundaries interact. ", "lattice_constants_A": [3.305, 3.305, 3.305], "energy_J_m2": 1.167, "excess_volume_A3_per_A2": 0.24, "repeat's_area_A2": 49.5, "the_boundary's_plane_is": "no mirror or glide plane", "disturbed_atoms_per_nm2": 28.3, "net_bonds_missing_per_nm2": 4.0, "shortest_distances_A": {"bicrystal": {"Ta–Ta": 2.54}, "bulk": {"Ta–Ta": 2.86}}}, "its_electrons": {"method": "r²SCAN", "percent_reflected_at_0.15_eV_below_the_Fermi_level_at_it_and_0.15_eV_above": [57, 57, 57], "least_and_most_Bader_charge_e": {"between_the_crystals": {"Ta": [-0.38, 0.39]}, "in_the_lower_crystal": {"Ta": 0.0}}}, "structure": {"repeat_in_the_plane_A": [[4.6737, 0.0, 0.0], [-2.3369, 10.5806, 0.0]], "lower_crystal": {"fills_the_heights_below_A": 0.802, "vectors_A": [[-4.6737, 0.0, 0.0], [-2.3369, -10.5806, 0.0], [0.0, -2.8387, 0.365]], "atoms_A": [["Ta", 1.168, 1.107, 6.824]]}, "atoms_between_A": [["Ta", 1.168, 4.201, 0.979], ["Ta", 1.168, 1.357, 1.34], ["Ta", -1.168, 9.104, 1.728], ["Ta", -1.168, 6.278, 2.095], ["Ta", 3.505, 3.44, 2.427], ["Ta", 3.505, 0.59, 2.804], ["Ta", 1.168, 8.328, 3.194], ["Ta", 1.168, 5.499, 3.555], ["Ta", 1.168, 2.66, 3.88], ["Ta", -1.168, 10.398, 4.285], ["Ta", -1.168, 7.573, 4.674], ["Ta", 3.505, 4.735, 4.979], ["Ta", 3.505, 1.882, 5.327], ["Ta", 1.168, 9.628, 5.762], ["Ta", 1.168, 6.811, 6.138], ["Ta", 1.168, 3.968, 6.417], ["Ta", 1.168, 1.103, 6.786], ["Ta", -1.168, 8.867, 7.279], ["Ta", -1.168, 6.039, 7.572], ["Ta", 3.505, 3.17, 7.853], ["Ta", 3.505, 0.273, 8.278], ["Ta", 1.168, 8.08, 8.776], ["Ta", 1.168, 5.249, 8.989], ["Ta", 1.168, 2.379, 9.241], ["Ta", -1.168, 10.137, 9.936], ["Ta", -1.168, 7.307, 10.188], ["Ta", 3.505, 4.447, 10.362], ["Ta", 3.505, 1.514, 10.58], ["Ta", 1.168, 9.416, 11.464], ["Ta", 1.168, 6.605, 11.615], ["Ta", 1.168, 3.709, 11.756], ["Ta", 1.168, 0.593, 12.671], ["Ta", 3.505, 2.444, 12.94], ["Ta", -1.168, 8.272, 12.946], ["Ta", -1.168, 5.367, 12.997], ["Ta", 1.168, 6.211, 14.376], ["Ta", 1.168, 3.178, 14.391], ["Ta", 1.168, 9.099, 14.396], ["Ta", 3.505, 1.257, 15.268], ["Ta", 3.505, 4.194, 15.612], ["Ta", -1.168, 7.105, 15.69], ["Ta", -1.168, 9.983, 15.809], ["Ta", 1.168, 2.162, 16.82], ["Ta", 1.168, 5.087, 16.955], ["Ta", 1.168, 7.928, 17.097], ["Ta", 3.505, 0.104, 17.632], ["Ta", 3.505, 3.007, 18.143], ["Ta", -1.168, 5.884, 18.366], ["Ta", -1.168, 8.715, 18.57], ["Ta", 1.168, 0.914, 19.191], ["Ta", 1.168, 3.822, 19.542], ["Ta", 1.168, 6.671, 19.778], ["Ta", 1.168, 9.47, 20.142], ["Ta", 3.505, 1.725, 20.621], ["Ta", 3.505, 4.593, 20.96], ["Ta", -1.168, 7.434, 21.224], ["Ta", -1.168, 10.233, 21.666], ["Ta", 1.168, 2.503, 22.079], ["Ta", 1.168, 5.354, 22.379], ["Ta", 1.168, 8.181, 22.716], ["Ta", 3.505, 0.429, 23.129], ["Ta", 3.505, 3.281, 23.516], ["Ta", -1.168, 6.129, 23.83], ["Ta", -1.168, 8.96, 24.202], ["Ta", 1.168, 1.213, 24.594], ["Ta", 1.168, 4.056, 24.952], ["Ta", 1.168, 6.889, 25.303], ["Ta", 1.168, 9.722, 25.677]], "upper_crystal": {"fills_the_heights_above_A": 25.864, "vectors_A": [[4.6737, 0.0, 0.0], [2.3369, 10.5806, 0.0], [0.0, 2.8387, 0.365]], "atoms_A": [["Ta", 1.168, 9.474, 20.207]]}}, "notes_on_the_results": {"doubts": ["The bicrystal in which it was searched was distorted even in its grains' middles, so thicker grains may have another form."]}, "run_times": ["r²SCAN relaxation between two leads, in our DFT code (106 atoms): 18 s on one H100.", "r²SCAN transmission in our DFT code (150 atoms): 113 s on one H100.", "PBEsol transmission in our DFT code (150 atoms): 110 s on one H100.", "LAK transmission in our DFT code (150 atoms): 140 s on one H100.", "PBEsol+SOC transmission in our DFT code (150 atoms): 959 s on one H100."]}